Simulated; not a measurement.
{"formula": "FeRh2", "space_group": "I4_1/amd", "property": "magnetic ground state among collinear orders", "method": {"name": "r²SCAN", "program": "dft", "known_error": "On metals of V to Ni other than oxides and halides in our tests, it told rightly whether a magnet has a net moment or is an antiferromagnet in 82 of 96, made strong magnets' net moments 14% too large on average, and gave moments to 13 of 22 that have no magnetic order. Its competing phases and elements may have used any of our builds. Put on one zero, their energies agreed within 0.13 meV per atom in nine of ten, but about one magnetic run in fifty ended in another state."}, "notes": ["The moments are spins alone, and a site's is that within a sphere whose radius is about 0.4 of its atom's shortest bond.", "A label such as Rh1 counts that element's sites, in the structure's order.", "r²SCAN puts the magnetic metals Cr, Fe and Co too low in energy beside many of their compounds, so one that has been made can seem unstable, most of all where that element is among its competing phases.", "Plain r²SCAN's moments in the antiferromagnetic metals that we tested were about right where the measured ones are large, but 1 to 2 μB too high where those are about 2 μB or less. Plain r²SCAN also gives moments, small or large, to many metals that have no magnetic order."], "caution": "Some of these results are doubtful; see the notes after them.", "values": {"magnetic_order": "antiferromagnetic", "kind_of_order_is_decided_in_this_method": true, "net_moment_μB_per_formula_unit": 0.0, "site_moments_μB": {"Fe": [3.31, -3.31], "Rh1": [0.05, -0.05], "Rh2": [0.41, -0.41]}, "list_of_orders": [{"order": "the ground state's order (spins opposed in none of the Fe–Fe pairs at 2.73 Å, none at 3.74 Å and all at 3.77 Å)", "energy_meV_per_magnetic_atom": -35}, {"order": "parallel spins", "energy_meV_per_magnetic_atom": 0}, {"order": "spins opposed in 1/4 of the Fe–Fe pairs at 2.73 Å, half at 3.74 Å and none at 3.77 Å", "energy_meV_per_magnetic_atom": 14.6}, {"order": "spins opposed in half of the Fe–Fe pairs at 2.73 Å, none at 3.74 Å and half at 3.77 Å", "energy_meV_per_magnetic_atom": 25}, {"order": "spins opposed in all of the Fe–Fe pairs at 2.73 Å, none at 3.74 Å and none at 3.77 Å", "energy_meV_per_magnetic_atom": 41}]}, "structure": {"origin_choice": 2, "cell": {"a": 3.735, "c": 23.037}, "sites": [["Fe", "8e", 0, 0.25, 0.2936], ["Rh", "8e", 0, 0.25, 0.1254], ["Rh", "8e", 0, 0.25, 0.7917]], "relaxed_in": "r²SCAN", "starting_structure": "a calculated one from the Alexandria database"}, "ground_state": {"method": "r²SCAN", "program": "dft", "energy_above_hull_meV_per_atom": 62}, "notes_on_the_results": {"notes": ["By their coarse meshes of k-points, the list's energies can be several meV off.", "Spins are parallel out to 2.74 Å, and opposed in 1/5 of the Fe–Fe pairs at 3.74 Å and in none at 4.63 Å. The spins form (001) layers 2.0 to 3.7 Å apart, two up and two down.", "This is the lowest state found from 12 collinear starts. The list's distances and energies, per Fe, are from rougher runs with fewer k-points, on the structure relaxed from parallel spins. With the two compared states relaxed and with the full k-points, this state lies 36 meV per Fe below parallel spins. The list leaves out further states, from +26 up."]}}